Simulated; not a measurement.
{"formula": "TiAu6In2", "space_group": "C2/m", "property": "plasma frequency and Fermi velocity", "method": {"name": "r²SCAN", "program": "The DFT code and BoltzTraP2 26.3.1", "known_error": "In our tests on 28 metals, its plasma frequencies missed the measured ones by 13% in the median and were mostly too high, most of all in the magnets Fe and FeSn, at 1.7 and 2.6 times the measured."}, "notes": ["BoltzTraP2 interpolated the bands from 2738 irreducible k-points. The sums over the Fermi surface are at 300 K, without spin–orbit coupling. The plasma frequency is Drude's, unscreened. All electrons are taken to have one mean free path λ, which isn't calculated. Correlations that make electrons heavier are left out."], "caution": "The crystal's structure or ground state is in some doubt; see the notes after the results.", "values": {"plasma_frequency_eV": 4.37, "rms_fermi_velocity_1e5_m_per_s": 5.83, "resistivity_times_mean_free_path_1e-16_ohm_m2": 16.7, "lowest_plasma_frequency_eV": 3.9, "highest_plasma_frequency_eV": 4.84, "resistivity_times_mean_free_path_along_best_axis_1e-16_ohm_m2": 14.2, "resistivity_times_mean_free_path_along_worst_axis_1e-16_ohm_m2": 18.9}, "structure": {"cell": {"a": 4.982, "b": 15.602, "c": 4.928, "beta": 119.87}, "sites": [["Ti", "2a", 0, 0, 0], ["Au", "4i", 0.3326, 0, 0.6663], ["Au", "8j", 0.1747, 0.3386, 0.8369], ["In", "4h", 0, 0.1637, 0.5]], "relaxed_in": "r²SCAN", "starting_structure": "a calculated one from the Alexandria database"}, "ground_state": {"method": "r²SCAN", "program": "dft", "energy_above_hull_meV_per_atom": 74, "magnetic_order": "none"}, "notes_on_the_results": {"notes": ["The plasma frequency is 4.84 eV at 3° from [10−1], 4.31 at 4° from [101] and 3.90 along b, with a root mean square of 4.37. On their own k-mesh, these sums have 0.40 states per eV and atom at the Fermi level.", "The resistivity times λ is 14.2 × 10⁻¹⁶ Ω m² at 11° from a, 17.8 at 11° from the normal to the ab plane and 18.9 along b, with a harmonic mean of 16.7.", "The remaining notes are on the crystal's structure and ground state.", "In the search of magnetic orders, one start in a larger cell ended lower, in a structure of lower symmetry."]}, "run_times": {"this_property": ["r²SCAN single point with band energies, 9 runs (9 atoms, 280 k-points): from 10 s (bands at 320 k-points) to 39 s (bands at 1,012 k-points) on 16 vCPUs, summing to 3.3 min.", "BoltzTraP2, band interpolation and Boltzmann transport, 4 runs (9 atoms, 5 bands): from 5 s (143 irreducible k-points) to 40 s (2,738 irreducible k-points) on 4 vCPUs (AMD EPYC), summing to 59 s.", "Together these used 56 vCPU-minutes."]}}